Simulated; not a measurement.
{"formula": "Sr2InMoO6", "space_group": "I4/mmm", "property": "band gap", "method": {"name": "HSE06, without phonons or spin–orbit coupling", "program": "dft", "known_error": "In our one test on a magnet of a 4d or 5d metal HSE06's gap was about 2 eV wider than the measured one, and in 44 magnetic insulators of 3d metals it missed by 0.7 eV on average."}, "notes": ["Whether the gap is direct is judged in the zone of the magnetic cell, which is twice as large as the crystal's primitive cell and folds its bands.", "HSE06 with spin–orbit coupling isn't set up here for magnets.", "Spin–orbit coupling, which is left out, may change this gap.", "An atomic sphere holds only a third to three quarters of a 4d or 5d ion's spin.", "The remaining notes are on the crystal's structure and ground state.", "The gap in r²SCAN+U may be too narrow, but a U on Mo or W can also open a gap in a crystal that is really a metal.", "r²SCAN+U can choose the wrong magnetic order, or give one to a crystal that really has none.", "A U can give moments to a compound with one d electron that really has none, as it does the metal SrVO₃, and VO₂, whose ions really pair."], "caution": "Some of these results are doubtful; see the notes after them.", "structure": {"cell": {"a": 5.798, "c": 8.01}, "sites": [["Sr", "4d", 0, 0.5, 0.25], ["In", "2a", 0, 0, 0], ["Mo", "2b", 0, 0, 0.5], ["O", "4e", 0, 0, 0.2642], ["O", "8h", 0.2572, 0.2572, 0]], "relaxed_in": "r²SCAN+U (U = 2.7 eV on Mo)", "starting_structure": "a calculated one from the Alexandria database"}, "values": {"band_gap_eV": 1.66, "gap_type": "direct", "least_direct_gap_eV": 1.66, "band_gap_with_spin_orbit_eV": null, "sizes_of_the_largest_moments_within_atomic_spheres_μB": {"Mo": 0.49}}, "ground_state": {"method": "r²SCAN+U", "program": "dft", "energy_above_hull_meV_per_atom": 48, "band_gap_eV": 1.19, "magnetic_order": "antiferromagnetic"}, "notes_on_the_results": {"notes": ["HSE06 can hold up moments and open a false gap in a compound of a 4d or 5d metal that is really a metal, as many ruthenates and molybdates are."]}, "run_times": {"this_property": ["HSE06 single point with band energies, 2 runs (20 atoms, 32 k-points, bands at 1 k-point, spin-polarised): 26 to 37 s each on 16 vCPUs.", "PBEsol+U single point, 2 runs (20 atoms, 8 k-points, spin-polarised): 8 s each on 4 vCPUs (Intel Xeon).", "PBEsol+U search for the lowest filling of the orbitals (20 atoms, 8 k-points, spin-polarised, light settings): 32 s on 4 vCPUs (Intel Xeon).", "Together these used 20 vCPU-minutes."]}}